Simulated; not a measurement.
{"formula": "YRu2Ga2", "space_group": "I4/mmm", "property": "Bader charges", "method": {"name": "r²SCAN, with Bader's analysis of the density", "program": "our DFT code", "known_error": "In our tests on over 100 crystals, our DFT code's and VASP's mean charges of an element differed by 0.01 e in the median, and by about 0.3 e at most, in perchlorates, where our DFT code's match a calculation with all the electrons."}, "notes": ["Sites are numbered by element in the order of the structure's list, and are given only where an element's atoms differ by 0.05 e or more.", "A Bader charge is not an oxidation state: in a salt it's usually smaller, and in an alloy it also counts how the atoms share the space.", "Our own script averages the atoms' charges, and gives any maximum of the density on a bond between two like atoms of a non-metal or metalloid to those atoms.", "Electrons between the atoms, as in an electride, count as an atom's unless the density has a maximum there.", "The remaining notes are on the crystal's structure and ground state.", "r²SCAN can give a metal moments that are too large, or that the real one lacks, and can choose the wrong order."], "caution": "The crystal's structure or ground state is in some doubt; see the notes after the results.", "structure": {"cell": {"a": 3.971, "c": 22.41}, "sites": [["Y", "4e", 0, 0, 0.1263], ["Ru", "4d", 0, 0.5, 0.25], ["Ru", "4e", 0, 0, 0.4333], ["Ga", "4c", 0, 0.5, 0], ["Ga", "4e", 0, 0, 0.3212]], "relaxed_in": "r²SCAN", "starting_structure": "a calculated one from the Alexandria database"}, "values": {"mean_charges_e": {"Y": 1.76, "Ru": -0.87, "Ga": -0.01}, "charges_of_unlike_sites_e": {"Ru1": -0.56, "Ru2": -1.17, "Ga1": 0.2, "Ga2": -0.22}, "mean_basin_volumes_Å3": {"Y": 15.3, "Ru": 20.9, "Ga": 15.6}}, "ground_state": {"method": "r²SCAN", "program": "our DFT code", "energy_above_hull_meV_per_atom": 42, "magnetic_order": "ferromagnetic", "kind_of_order_is_decided_in_this_method": false}, "notes_on_the_results": {"notes": ["The remaining notes are on the crystal's structure and ground state.", "The magnetic order is undecided, since the lowest states are too close to rank with confidence.", "The ground state leaves out spin–orbit coupling, which is strong on Ru, and can change or remove the moments, and with them the order and any gap."]}, "run_times": {"this_property": ["Our DFT code, r²SCAN single point with Bader charges (10 atoms, 784 k-points, spin-polarised): 33 s on 16 vCPUs (AMD EPYC)."]}}